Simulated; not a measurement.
{"formula": "Cu2ZnSnS4", "space_group": "I-42m", "property": "point defect", "of": {"defect": "F on S's site"}, "method": {"name": "r²SCAN supercell at one k-point, searched from several starting structures in PBEsol, corrected for its size, and set against HSE06's band edges", "program": "VASP 6.6.1, with our DFT code for the band edges and the permittivity, and pydefect 0.10.1 for the correction", "known_error": "Twenty donors' levels were 0.15 eV from measured ones on average, but the seven deeper than 0.1 eV were 0.4 off and the worst 1.4; formation energies were 0.5 eV off for Schottky and Frenkel pairs, nearly all in halides, and a like calculation of neutral oxygen vacancies was 0.8 eV off."}, "notes": ["Charges from +1 to −3 were calculated, in a supercell of 48 atoms whose images lie 10.1 Å apart. There, at one mean-value k-point, away from Γ, VASP relaxed 17 defect structures with PBEsol, and then, with r²SCAN, the best at each charge that the defect held. A relaxation stops, often at its first step in the second functional, once it is predicted to gain under 4 meV more in the first or 8 meV in the second, and that gain is counted. One that runs out of steps may have up to 50 meV left. The size correction (after Kumagai and Oba) uses a static permittivity of 10.5 to 11.2 by axis, from our DFT code's perturbation theory with r²SCAN. That functional gives this crystal a direct gap of only 0.33 eV, so the permittivity is a rough one, from a coarse k-mesh that avoids the points of high symmetry.", "F₂ is taken as no richer than at 1000 K and 1 bar, and all else is at 0 K.", "The remaining notes are on the crystal's structure and ground state.", "r²SCAN puts Cu's and Ag's filled d levels too high, so such a compound's gap is typically 0.6 to 1.1 eV too narrow, and can close."], "caution": "Some of these results are doubtful; see the notes after them.", "structure": {"cell": {"a": 5.404, "c": 10.855}, "sites": [["Cu", "4d", 0, 0.5, 0.25], ["Zn", "2a", 0, 0, 0], ["Sn", "2b", 0, 0, 0.5], ["S", "8i", 0.2424, 0.2424, 0.1328]], "relaxed_in": "r²SCAN", "starting_structure": "a calculated one from the Materials Project"}, "values": {"host_band_gap_eV": 1.16, "stable_charges": null, "transition_levels": [{"charges": "+1/0", "above_valence_band_eV": null, "below_conduction_band_eV": null}, {"charges": "0/-1", "above_valence_band_eV": null, "below_conduction_band_eV": null}], "formation_energy_with_fermi_level_at_valence_band_top_eV": {"+1": 0.68, "0": null, "-1": 2.24, "-2": 4.23}, "formation_energy_with_fermi_level_in_mid_gap_eV": null, "growth_for_these_energies": {"favours_the_defect": "most", "chemical_potentials_from_elements_at_0_K_eV": {"F": -3.53, "S": -0.84}, "in_equilibrium_with": ["the phases into which the crystal would decompose, in its place", "elemental Cu", "solid ZnS from the Materials Project", "solid Cu₃SnS₄ from Alexandria", "solid SnF₂ from the Materials Project"]}, "unpaired_electrons": {"+1": 0, "0": 1, "-1": 0}}, "ground_state": {"method": "r²SCAN", "program": "our DFT code", "energy_above_hull_meV_per_atom": 5, "magnetic_order": "none"}, "notes_on_the_results": {"notes": ["Aligned by the mean electrostatic potential, HSE06's valence-band top lies 0.68 eV below r²SCAN's, and its conduction-band bottom 0.12 eV above r²SCAN's, whose gap is 0.36 eV with the supercell's settings. These values leave out spin–orbit coupling, which hardly changes the ground state's gap. Unless it is said below, a deep level stays put while those edges move, so its depth changes by that edge's shift.", "The charges' crossing (+1/−1) lies 0.78 eV above the valence-band top.", "At a charge of +1, it has 1 Sn at 2.06 Å and 1 Zn at 2.13 Å, where S had 2 Cu at 2.30 Å, 1 Zn at 2.35 Å and 1 Sn at 2.44 Å (of which 2 Cu are now 3.40 to 3.44 Å away), and lies 0.8 Å off the site. At a charge of −1, it has 1 Zn at 1.92 Å and 1 Cu at 2.27 Å, where S had 2 Cu at 2.30 Å, 1 Zn at 2.35 Å and 1 Sn at 2.44 Å (of which 1 Cu is now 3.48 Å away and 1 Sn is now 2.73 Å away), and lies 1.1 Å off the site. At a charge of 0 the defect has the localised electron. 21% of its orbital is on one Sn, with 26% in all on three S nearby. The Sn's bond to F, of 2.06 Å, lengthens by 0.19 Å, and its 3 bonds to S, of 2.41 to 2.45 Å, lengthen by 0.13 Å. The Sn moves 0.28 Å relative to those neighbours.", "These energies put the crystal 5 meV per atom above its competing phases of other formulas, which is within the functional's error, so it is taken as level with them, which narrows the chemical potentials' range or fixes them.", "The following capture's numbers are only for information, and aren't settled, since the energy of one of its two charges isn't. At a charge of 0 the defect can capture a hole from the valence-band top, which frees 0.77 eV. The atoms then move, by 5.5 amu^½ Å in mass-weighted distance, and give 0.38 eV to phonons, so the emission peaks at 0.39 eV. By the forces that set off that motion, the phonons' mean energy is 20 meV, and so the Huang–Rhys factor is 19. That makes the band 0.20 eV wide at half its height in the cold, and 0.34 eV at 300 K. The two states' parabolas cross 0.10 eV up, which is the classical barrier to capture without light. Any error in HSE06's gap passes into these energies.", "At a charge of 0 the electron is loosely trapped. In our tests such ones came out up to 1.1 eV deeper than in HSE06, so that charge's energy and levels aren't settled. That charge may be the lowest in mid-gap, so the energy there isn't settled.", "These numbers aren't settled, and are only for information. The charges that came out stable are +1, 0 and −1. With the Fermi level at the valence-band top, the formation energy came out at 1.45 eV at a charge of 0. A localised carrier's energy is from an orbital of the distorted cell without it, and moves with its band edge from r²SCAN to HSE06. Counted from the valence-band top, the runs put the level (+1/0) at 0.77 eV and the level (0/−1) at 0.79 eV. In mid-gap the formation energy came out at 1.26 eV.", "With the Fermi level at the valence-band top, the formation energy is 6.11 eV at a charge of −3. By these runs that charge is never stable, and in a larger cell the defect may not keep it.", "At a charge of −2, where it isn't stable, the last carriers may be the band's own, which only so small a cell holds near the defect. Only the nearest neighbours are listed, so longer bonds may be left out.", "Another form of this crystal is 3 meV per atom lower, so this one may be unstable to a distortion that this supercell can't hold."]}, "run_times": {"this_property": ["Our DFT code, HSE06 single point with band energies (8 atoms, 5×5×5 k-mesh, bands at 1 k-point): 46 s on 16 vCPUs (AMD EPYC).", "Our DFT code, r²SCAN single point with band energies (8 atoms, 147 k-points, bands at 4 k-points): 7 s on 4 vCPUs (AMD EPYC).", "Our DFT code, r²SCAN DFPT permittivity and Born charges with their ground state (8 atoms, 75 k-points): 5.6 min on 4 vCPUs (AMD EPYC).", "Our DFT code, r²SCAN DFPT Γ-point phonons with their ground state (8 atoms, 75 k-points): 5.6 min on 16 vCPUs (AMD EPYC).", "pydefect, finite-size charge corrections, 22 runs: 2 to 4 s each on 4 vCPUs (AMD EPYC), summing to 54 s.", "Its runs, timed or not, include those on the perfect crystal, and any on an element, but not those behind its hull of competing phases."]}}